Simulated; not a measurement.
{"formula": "Ba12Ag6Zn", "space_group": "Im-3", "property": "Bader charges", "method": {"name": "r²SCAN, with Bader's analysis of the density", "program": "our DFT code", "known_error": "In our tests on over 100 crystals, our DFT code's and VASP's mean charges of an element differed by 0.01 e in the median, and by about 0.3 e at most, in perchlorates, where our DFT code's match a calculation with all the electrons."}, "notes": ["A Bader charge is not an oxidation state: in a salt it's usually smaller, and in an alloy it also counts how the atoms share the space.", "Our own script averages the atoms' charges, and gives any maximum of the density on a bond between two like atoms of a non-metal or metalloid to those atoms.", "The remaining notes are on the crystal's structure and ground state.", "r²SCAN can give a metal moments that are too large, or that the real one lacks, and can choose the wrong order."], "caution": "Some of these results are doubtful; see the notes after them.", "structure": {"cell": {"a": 11.812}, "sites": [["Ba", "24g", 0, 0.181, 0.3019], ["Ag", "12e", 0.1206, 0, 0.5], ["Zn", "2a", 0, 0, 0]], "relaxed_in": "r²SCAN", "starting_structure": "a calculated one from the Alexandria database"}, "values": {"mean_charges_e": null}, "ground_state": {"method": "r²SCAN", "program": "our DFT code", "energy_above_hull_meV_per_atom": 41, "magnetic_order": "ferromagnetic"}, "notes_on_the_results": {"notes": ["A run for this analysis departs from the ground state's: a moment differs by 1.11 μB. So one of the two isn't converged, or they are in different states. For that reason its figures, which follow, don't count as the crystal's values.", "Bader charges, in e, as each element's mean: Ba +0.86, Ag −1.31 and Zn −1.72.", "The density has maxima away from the nuclei, whose 0.75 electrons per formula unit belong to no atom.", "The atoms' regions have mean volumes, in Å³, of: Ba 40.5, Ag 42.2 and Zn 66.3. They leave out 2% of the cell, where the density is under 0.001 electrons per bohr³ or belongs to no atom."]}, "run_times": {"this_property": ["Our DFT code, r²SCAN single point with Bader charges (19 atoms, 256 k-points, spin-polarised): 4.0 min on 16 vCPUs (Intel Xeon)."]}}